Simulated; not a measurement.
{"formula": "CrFeAl2", "space_group": "Fm-3m", "property": "magnetocrystalline anisotropy and orbital moments", "method": {"name": "r²SCAN with spin–orbit coupling, by second variation with a local stand-in for r²SCAN's exchange–correlation kernel in the spins' response", "program": "dft", "known_error": "We haven't tested its orbital moments against measurements."}, "notes": ["Orbital moments are means over a site's atoms, within atomic spheres, in second variation, and positive where parallel to the atom's spin.", "The finest k-mesh has 729 points, with 42 empty bands and a smearing of 0.1 eV.", "The remaining notes are on the crystal's structure and ground state.", "r²SCAN puts the magnetic metals Cr, Fe and Co too low in energy beside many of their compounds, so one that has been made can seem unstable, most of all where that element is among its competing phases.", "r²SCAN can give a metal moments that are too large, or that the real one lacks, and can choose the wrong order."], "structure": {"cell": {"a": 5.903}, "sites": [["Cr", "4a", 0, 0, 0], ["Fe", "4b", 0.5, 0.5, 0.5], ["Al", "8c", 0.25, 0.25, 0.25]], "relaxed_in": "r²SCAN", "starting_structure": "a calculated one from the Alexandria database"}, "values": {"anisotropy_constant_MJ_per_m3": null, "spin_magnetisation_T": 0.76, "orbital_moments_μB": {"spins along a": {"Cr": -0.002, "Fe": 0.009}}}, "ground_state": {"method": "r²SCAN", "program": "dft", "energy_above_hull_meV_per_atom": 52, "magnetic_order": "ferromagnetic"}, "notes_on_the_results": {"notes": ["Spin–orbit coupling is added to the collinear state by second variation. In r²SCAN the spin moments within atomic spheres are Cr 3.01, Fe 0.08 μB.", "The crystal and its order are cubic, so to second order in the coupling no direction is favoured. The fourth-order constant that is left isn't calculated. In a metal it is usually some hundredths of a MJ/m³, but can be much more where an atom has a large orbital moment."]}, "run_times": {"this_property": ["r²SCAN single point with force-theorem magnetic anisotropy (4 atoms, 9×9×9 k-mesh, spin-polarised): 11 s on 4 vCPUs (AMD EPYC)."]}}